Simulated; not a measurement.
{"material": "amorphous SiO₂/largely crystalline HfO₂ with an oxide layer of 75% Gd and 25% In", "family": "dipole layers between amorphous silica and largely crystalline hafnia", "design": {"dopant": "Gd", "codopant": "In", "share": 25}, "added_cations_1e14_per_cm2": {"Gd": 5.44, "In": 1.81}, "method": "Learned potentials made this structure. NEP89 quenched the two films, and PET-MAD relaxed them, and then, with every mass set to 25 u, melted the middle of the stack at 5000 K, held it at 3200 K for 4.5 ps, cooled it to 1400 K in 9 ps and then to 100 K, and relaxed it. r²SCAN in VASP at 420 eV (PAW, Γ point, dipole correction) then relaxed it for up to 12 steps, towards 0.12 eV/Å. Atoms tagged 0 stayed where the potentials put them, and those tagged 2 moved as one body. A threshold shift is the vacuum step of a blank, which is the same stack with a layer of HfO₂, less this stack's. The learned potential is poor for open 4f shells, so it melted Y in place of Gd, and only the DFT relaxation tells the two apart. There Gd is trivalent, with its 4f electrons held in the core, so their levels are left out of the gap. Our DFT code has no PAW file of Eu, Gd or Yb with 4f in the core, so VASP calculated these cells. The undoped ones are our DFT code's.", "check_against_measurements": "This method missed its check: for six elements, differences between mean shifts were 0.32 V off, where 0.25 was allowed and predicting no change gives 0.44. That supports a large change's direction, and not its size. The other quantities are unchecked. Measured with Gd alone, in other stacks: about −0.35 V from a cap of unknown dose, though +0.11 V without the gate's silicon overlayer (Caraveo-Frescas et al., Applied Physics Letters, 2012). No measured shift was compared for In.", "limits": "There is no silicon channel, gate metal or fixed charge, and the layer was put at the interface by hand. The potentials have no explicit long-range electrostatics. PET-MAD's energies favour large dipoles more than r²SCAN's do, so it probably exaggerates differences between layers. The slab's free faces can set its gap. The melt's height is fixed by an assumed volume for each oxide, which the added thickness mostly repeats.", "note": "This is one small glass. Its step scatters from glass to glass by 0.6 to 1.2 V, depending on the layer, so only the mean of many is a prediction. A state's shares are of its weight inside VASP's PAW spheres, and another division would give other shares.", "zero_of_the_shifts": "The blank only adds HfO₂ to HfO₂, which should shift nothing, yet its vacuum step lies 0.26 ± 0.05 V from that of the stack with no layer, for an unknown cause. So the zero of these shifts is unsure by about that much, and those from the blank were mostly more negative than the measured ones.", "threshold_shift_of_all_cells_V": {"mean": -0.324, "standard_error": 0.075, "cells": 127, "mean_from_the_stack_with_no_layer": -0.064}, "r2SCAN": {"vacuum_step_hafnia_less_silica_eV": -1.326, "slab_gap_eV": 3.07, "highest_filled_state_shares": {"O": 0.91, "Si": 0.0, "Hf": 0.01, "In": 0.01, "Gd": 0.06}, "lowest_empty_state_shares": {"O": 0.38, "Si": 0.04, "Hf": 0.08, "In": 0.44, "Gd": 0.06}, "threshold_shift_V": -0.04, "largest_force_left_eV_per_angstrom": 0.166, "dopants": {"Gd": {"effective_coordination_number": 5.41, "oxygen_bond_angstrom": 2.304, "share_of_its_oxygens_on_Si": 0.4, "share_of_its_oxygens_on_Hf": 0.73}, "In": {"effective_coordination_number": 4.68, "oxygen_bond_angstrom": 2.136, "share_of_its_oxygens_on_Si": 0.4, "share_of_its_oxygens_on_Hf": 0.5}}, "Si_O_Si_bridges": 40, "oxygens_on_one_Si": 16, "O_O_bonds": 0}, "structure_from_the_learned_potentials": {"cell_angstrom": [10.5, 10.5, 29.0], "elements": "O O O O O Si Si O Si Si Si Si O O O O O O Si O O O Si O Si Si O Si Si O O O O O O Si O O O O Si O O O O Si Si Si O O O Si Si Si O O O O O O O Si O O O Si O O Si Si O O Hf O O O Hf Hf O O O O Hf O O Hf O O Hf O Hf O O O Hf O O O O O Hf Hf O O O O O O O Hf O O O O O O O Hf Hf Hf Hf O O O O O Hf O O Hf Hf O O Hf Hf O O Hf Hf O Hf Hf O O O O In O O O Gd Gd O O Gd O O O O In Gd O Gd Gd", "tags": "00011101110100101100001110110011101000110001010010101100001001111000111112211211212111211122221112222112222221121112112221112222221211211211122111111111111111111111", "positions_angstrom": [[0.65, 7.372, 8.565], [7.923, 1.244, 8.794], [8.606, 9.774, 5.781], [2.772, 2.457, 16.376], [2.997, 10.279, 10.783], [8.139, 6.481, 9.853], [7.054, 9.508, 6.223], [7.026, 6.397, 11.022], [8.255, 2.774, 9.098], [5.743, 5.617, 11.636], [3.577, 5.791, 7.156], [3.812, 2.371, 13.359], [9.646, 9.429, 8.088], [1.666, 3.479, 5.229], [8.96, 7.854, 10.07], [0.365, 2.667, 7.327], [2.952, 3.718, 13.024], [3.775, 7.572, 10.038], [6.63, 6.561, 6.959], [2.725, 1.775, 6.85], [2.504, 6.864, 6.556], [7.392, 6.573, 8.403], [1.61, 1.316, 16.54], [0.848, 0.865, 11.713], [7.216, 3.154, 11.782], [6.426, 0.661, 8.531], [5.696, 0.556, 9.965], [9.754, 3.99, 11.0], [10.016, 9.482, 6.52], [9.395, 3.806, 5.456], [7.138, 3.365, 10.155], [9.253, 5.334, 10.204], [4.455, 1.896, 11.953], [0.58, 0.2, 6.337], [5.39, 9.883, 12.371], [1.262, 1.297, 7.34], [8.175, 3.65, 7.769], [7.003, 2.709, 5.53], [6.942, 1.599, 12.099], [4.71, 5.153, 10.504], [0.353, 3.848, 6.18], [1.536, 0.612, 8.769], [5.041, 6.431, 7.247], [6.227, 4.28, 12.449], [3.737, 4.37, 6.41], [8.541, 9.806, 15.258], [5.783, 1.675, 5.839], [3.136, 2.977, 5.845], [8.722, 3.604, 12.212], [4.432, 2.27, 5.112], [2.232, 10.358, 16.239], [7.929, 3.869, 6.182], [3.403, 6.037, 10.037], [1.516, 0.117, 10.361], [6.676, 9.743, 7.796], [6.801, 7.912, 6.054], [5.627, 1.62, 7.473], [6.175, 0.134, 5.397], [9.77, 9.602, 14.178], [0.434, 5.36, 6.797], [0.163, 8.031, 6.104], [10.211, 8.49, 9.268], [0.568, 9.271, 10.361], [5.18, 6.724, 12.728], [4.854, 2.547, 14.598], [0.928, 6.899, 7.01], [2.892, 5.455, 8.587], [7.207, 5.324, 6.072], [5.587, 0.772, 11.585], [1.869, 4.778, 12.46], [2.407, 5.853, 11.353], [8.14, 0.859, 15.346], [9.017, 2.395, 16.209], [1.51, 0.236, 21.875], [10.254, 8.342, 23.885], [9.841, 4.315, 19.672], [8.676, 5.527, 15.746], [3.257, 1.653, 22.359], [8.68, 1.829, 18.063], [1.377, 1.527, 18.16], [6.758, 0.283, 23.83], [3.254, 9.612, 19.414], [10.255, 6.901, 22.362], [6.394, 9.661, 18.938], [0.188, 9.504, 18.969], [8.477, 5.988, 19.728], [5.005, 8.016, 22.072], [10.143, 1.391, 20.295], [1.46, 0.295, 19.755], [3.198, 1.569, 20.185], [5.006, 9.489, 23.46], [8.517, 5.488, 21.876], [3.256, 0.284, 23.832], [8.503, 8.014, 22.074], [3.196, 2.946, 18.489], [3.288, 4.271, 20.053], [6.66, 6.666, 20.331], [6.752, 8.342, 23.888], [5.006, 2.767, 22.068], [6.758, 5.532, 23.831], [5.006, 4.239, 23.459], [1.612, 5.559, 19.688], [7.105, 9.032, 15.014], [10.259, 5.533, 23.835], [3.256, 5.534, 23.833], [3.257, 8.344, 23.886], [8.517, 0.236, 21.876], [1.508, 5.486, 21.876], [10.258, 0.282, 23.833], [10.162, 7.838, 17.862], [1.74, 4.395, 18.053], [8.507, 2.765, 22.073], [3.282, 6.78, 20.132], [1.783, 8.958, 13.272], [0.055, 6.842, 15.96], [1.506, 8.014, 22.075], [8.672, 6.578, 13.951], [3.479, 7.977, 18.266], [3.255, 6.904, 22.361], [6.754, 6.903, 22.362], [1.507, 9.489, 23.461], [5.084, 6.754, 18.261], [4.611, 8.962, 16.869], [7.618, 3.78, 15.875], [5.011, 0.24, 21.875], [10.258, 3.092, 23.883], [8.507, 9.488, 23.461], [6.755, 3.093, 23.884], [1.509, 2.764, 22.072], [1.509, 4.238, 23.46], [8.536, 2.882, 19.749], [3.259, 3.092, 23.885], [6.849, 1.473, 20.245], [5.125, 5.304, 19.689], [6.756, 1.655, 22.36], [10.396, 6.76, 20.15], [0.341, 1.455, 15.514], [8.51, 4.238, 23.46], [5.054, 0.394, 19.638], [4.841, 4.033, 18.037], [1.065, 0.251, 13.565], [10.258, 1.651, 22.359], [5.008, 5.489, 21.874], [7.128, 4.316, 19.574], [6.64, 6.295, 15.742], [3.46, 5.527, 15.766], [6.737, 7.365, 13.899], [2.854, 1.128, 13.889], [1.632, 7.132, 18.132], [0.704, 4.004, 11.648], [3.664, 8.637, 11.865], [8.486, 10.179, 19.616], [8.982, 9.128, 16.699], [4.599, 1.328, 17.955], [4.281, 0.522, 15.912], [8.73, 6.15, 17.656], [8.468, 8.068, 19.035], [10.165, 4.106, 15.859], [9.681, 2.836, 9.864], [1.545, 5.064, 16.001], [6.651, 8.074, 17.35], [1.263, 5.607, 13.702], [0.181, 7.496, 13.886], [5.225, 4.437, 15.905]]}, "structure_after_r2SCAN": {"cell_angstrom": [10.5, 10.5, 29.0], "elements": "O O O O O Si Si O Si Si Si Si O O O O O O Si O O O Si O Si Si O Si Si O O O O O O Si O O O O Si O O O O Si Si Si O O O Si Si Si O O O O O O O Si O O O Si O O Si Si O O Hf O O O Hf Hf O O O O Hf O O Hf O O Hf O Hf O O O Hf O O O O O Hf Hf O O O O O O O Hf O O O O O O O Hf Hf Hf Hf O O O O O Hf O O Hf Hf O O Hf Hf O O Hf Hf O Hf Hf O O O O In O O O Gd Gd O O Gd O O O O In Gd O Gd Gd", "tags": "00011101110100101100001110110011101000110001010010101100001001111000111112211211212111211122221112222112222221121112112221112222221211211211122111111111111111111111", "positions_angstrom": [[0.65, 7.372, 8.565], [7.923, 1.244, 8.794], [8.606, 9.774, 5.781], [2.552, 3.175, 15.841], [3.009, 10.417, 10.765], [8.101, 6.563, 9.86], [7.054, 9.508, 6.223], [6.925, 6.588, 10.948], [8.23, 2.784, 9.098], [5.687, 5.774, 11.59], [3.577, 5.791, 7.156], [3.757, 2.782, 13.007], [9.646, 9.429, 8.088], [1.666, 3.479, 5.229], [8.996, 7.9, 10.108], [0.365, 2.667, 7.327], [2.996, 4.204, 12.742], [3.812, 7.73, 9.87], [6.63, 6.561, 6.959], [2.725, 1.775, 6.85], [2.504, 6.864, 6.556], [7.392, 6.573, 8.403], [1.373, 2.067, 16.007], [0.778, 1.065, 11.54], [7.15, 3.222, 11.77], [6.426, 0.661, 8.531], [5.7, 0.507, 9.956], [9.704, 4.042, 10.99], [10.016, 9.482, 6.52], [9.395, 3.806, 5.456], [7.102, 3.375, 10.135], [9.152, 5.386, 10.242], [4.419, 2.108, 11.679], [0.58, 0.2, 6.337], [5.271, 9.964, 12.391], [1.262, 1.297, 7.34], [8.175, 3.65, 7.769], [7.003, 2.709, 5.53], [6.83, 1.668, 12.101], [4.639, 5.279, 10.482], [0.353, 3.848, 6.18], [1.536, 0.612, 8.769], [5.041, 6.431, 7.247], [6.216, 4.432, 12.36], [3.737, 4.37, 6.41], [8.389, 10.504, 14.879], [5.783, 1.675, 5.839], [3.136, 2.977, 5.845], [8.687, 3.608, 12.209], [4.432, 2.27, 5.112], [1.874, 11.054, 15.63], [7.929, 3.869, 6.182], [3.409, 6.203, 9.933], [1.51, 0.215, 10.354], [6.676, 9.743, 7.796], [6.801, 7.912, 6.054], [5.627, 1.62, 7.473], [6.175, 0.134, 5.397], [9.588, 10.15, 13.802], [0.434, 5.36, 6.797], [0.163, 8.031, 6.104], [10.246, 8.516, 9.273], [0.629, 9.276, 10.389], [5.038, 6.875, 12.62], [4.793, 2.958, 14.236], [0.928, 6.899, 7.01], [2.892, 5.455, 8.587], [7.207, 5.324, 6.072], [5.488, 0.864, 11.528], [1.758, 5.133, 12.259], [2.281, 6.206, 11.146], [7.971, 1.545, 14.789], [8.761, 3.138, 15.617], [1.266, 0.957, 21.275], [10.01, 9.062, 23.286], [9.595, 5.04, 19.105], [8.348, 6.235, 15.214], [3.013, 2.373, 21.759], [8.438, 2.584, 17.472], [1.176, 2.205, 17.622], [6.514, 1.003, 23.23], [3.028, 10.315, 18.838], [10.011, 7.622, 21.762], [6.146, 10.383, 18.376], [0.056, 10.141, 18.473], [8.244, 6.701, 19.166], [4.762, 8.736, 21.472], [9.918, 2.129, 19.703], [1.265, 0.98, 19.193], [2.971, 2.278, 19.631], [4.762, 10.21, 22.86], [8.273, 6.208, 21.276], [3.012, 1.004, 23.232], [8.259, 8.734, 21.474], [2.98, 3.645, 17.939], [3.081, 4.985, 19.483], [6.416, 7.382, 19.719], [6.508, 9.062, 23.288], [4.762, 3.488, 21.468], [6.514, 6.252, 23.231], [4.763, 4.959, 22.859], [1.349, 6.23, 19.139], [6.988, 9.66, 14.771], [10.015, 6.253, 23.236], [3.013, 6.254, 23.233], [3.013, 9.064, 23.286], [8.274, 0.956, 21.276], [1.265, 6.206, 21.276], [10.015, 1.002, 23.233], [9.926, 8.541, 17.34], [1.473, 5.024, 17.552], [8.263, 3.485, 21.473], [2.942, 7.516, 19.592], [1.661, 9.337, 13.167], [-0.306, 7.58, 15.388], [1.262, 8.735, 21.475], [8.314, 7.209, 13.398], [3.185, 8.612, 17.748], [3.011, 7.624, 21.761], [6.51, 7.623, 21.762], [1.263, 10.209, 22.861], [4.755, 7.381, 17.756], [4.314, 9.544, 16.364], [7.348, 4.475, 15.271], [4.767, 0.96, 21.275], [10.014, 3.812, 23.283], [8.263, 10.208, 22.861], [6.511, 3.814, 23.285], [1.265, 3.485, 21.472], [1.265, 4.958, 22.86], [8.307, 3.597, 19.168], [3.015, 3.813, 23.285], [6.594, 2.215, 19.66], [4.93, 5.936, 19.12], [6.512, 2.375, 21.76], [10.165, 7.462, 19.56], [0.108, 2.202, 14.985], [8.266, 4.958, 22.86], [4.821, 1.088, 19.1], [4.621, 4.703, 17.461], [0.976, 0.64, 13.471], [10.014, 2.372, 21.759], [4.764, 6.209, 21.274], [6.896, 5.028, 19.001], [6.36, 6.983, 15.257], [3.172, 6.299, 15.301], [6.456, 8.196, 13.438], [2.731, 1.628, 13.515], [1.364, 7.73, 17.511], [0.684, 4.164, 11.551], [3.429, 8.649, 11.798], [8.293, 10.941, 18.924], [8.901, 10.044, 16.369], [4.346, 2.021, 17.442], [4.098, 1.086, 15.478], [8.406, 6.907, 17.11], [8.262, 8.78, 18.532], [9.877, 4.852, 15.433], [9.654, 2.894, 9.853], [1.24, 5.879, 15.597], [6.398, 8.652, 16.93], [1.026, 6.052, 13.354], [-0.133, 8.004, 13.204], [4.935, 5.134, 15.279]]}, "run_times": ["melt and quench of 2 cells with the learned potential PET-MAD, 64 runs (164 atoms): 2,525 to 8,018 s each on 4 vCPUs (AMD EPYC, Intel Xeon).", "r²SCAN relaxation in VASP, 128 runs (164 atoms): 1,011 to 12,956 s each on 16 vCPUs (AMD EPYC, Intel Xeon).", "HSE06 single point in VASP, 4 runs (164 atoms): 1,352 to 2,880 s each on 16 vCPUs (AMD EPYC)."]}